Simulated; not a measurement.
{"material": "amorphous Ta₆₆Bi₁₄La₁₂Zr₈ oxide", "family": "optical oxide films and glasses", "design": {"base": "Ta", "second": "La", "second_percent": 12, "third": "Zr", "third_percent": 8, "fourth": "Bi", "fourth_percent": 14}, "nominal_atomic_percent": {"Bi": 4.38, "La": 3.75, "O": 68.75, "Ta": 20.62, "Zr": 2.5}, "method": "One cell of this glass, which learned potentials quenched from the melt and DFT then relaxed. One cell's values scatter about the glass's. Springs kept the hot anions from pairing. So fast a quench leaves more disorder than a real glass has, and the composition may really crystallise or unmix. VASP then calculated the cells in r²SCAN+rVV10 at one k-point, without spin. A cell counts as relaxed if no force is over 0.15 eV/Å. A learned potential proposes how the ions follow a strain or a field, and directions in which it slides are pinned. That can leave one cell's modulus a fifth too high. The moduli are Voigt's averages, an upper bound. Neighbours are counted within 1.32 times the cation's usual distance to its three nearest anions, and their means are over the cations. The mean bond length averages each kind of bond's median. The formation energy is from the elements' crystals and molecules, whose runs had their own cutoff and k-meshes, with no correction. The electrons' responses are plain r²SCAN's. The spectrum is of independent electrons on a finer mesh, with the empty bands raised by HSE06's shift. Tauc's line is fitted where α is 30,000 to 200,000 per cm, and no gap is given where it ends well below the cells' lowest transitions. The index is at 633 nm, from ε∞ in a finite field, with that spectrum's dispersion.", "check_against_measurements": {"summary": "Against measurements on dense films and bulk glasses of oxides and oxynitrides, this method's mean error, and its root-mean-square error in a change, were: density 1% low and 5% (45 cases); Young's modulus 18% low and 21% (29 cases); index 1% high and 3% (34 cases); dielectric constant κ 3% low and 37% (76 cases); Tauc gap 13% low and 23% (31 cases, and 1 with no value). Over amorphous materials of all sorts, they were 1% high and 2% for 50 bond lengths, and 1% high and 13% for 53 coordination numbers. No formation energy or thermal conductivity was compared.", "properties": {"density": {"bar": "met", "least_change_taken_as_resolved": "12%"}, "Young's modulus": {"bar": "missed, with an error in a change of 21% (23% among films), against a bar of 11% and 64% for predicting no change", "least_change_taken_as_resolved": "26%"}, "refractive index": {"bar": "missed, with an error in a change of 4.1% among films, against a bar of 3.5% and 19% for predicting no change", "least_change_taken_as_resolved": "7%"}, "dielectric constant κ": {"bar": "missed, with an error in a change of 37% (45% among films), against a bar of 15% and 90% for predicting no change", "least_change_taken_as_resolved": "57%"}, "Tauc gap": {"bar": "missed, with an error in a change of 23%, against a bar of 9% and 39% for predicting no change", "least_change_taken_as_resolved": "26%"}, "mean bond length": {"bar": "missed, with an error in a change of 2.7% among films, against a bar of 2% and 22% for predicting no change", "least_change_taken_as_resolved": "4%"}, "mean coordination number": {"bar": "missed, with an error in a change of 13% (15% among films), against a bar of 10% and 69% for predicting no change", "least_change_taken_as_resolved": "17%"}}}, "atoms_in_the_cell": {"Bi": 4, "La": 4, "O": 68, "Ta": 20, "Zr": 3}, "density_g_per_cm3": 7.42, "youngs_modulus_gpa": 74.274, "mean_coordination": 6.0, "mean_bond_length_angstrom": 2.103, "formation_energy_ev_per_atom": -3.021, "bulk_modulus_gpa": 80.921, "shear_modulus_gpa": 27.57, "failures": [], "structure_from_the_learned_potential": {"cubic_cell_side_angstrom": 11.344, "positions_angstrom": {"Bi": [[9.362, 10.937, 8.922], [5.129, 8.457, 10.935], [9.979, 5.049, 1.889], [0.045, 9.076, 3.552]], "La": [[4.073, 1.506, 1.997], [2.22, 9.357, 8.531], [1.497, 3.794, 11.152], [7.66, 7.021, 4.28]], "O": [[1.86, 3.525, 6.891], [0.234, 8.665, 1.227], [5.088, 3.598, 3.02], [8.419, 2.844, 1.609], [5.501, 10.926, 1.997], [4.678, 1.372, 11.079], [5.911, 0.165, 5.958], [7.615, 8.92, 0.866], [0.633, 11.197, 8.322], [0.692, 5.966, 5.74], [6.146, 8.431, 2.912], [7.653, 3.829, 8.542], [10.479, 2.884, 11.194], [7.047, 7.757, 6.576], [1.106, 10.865, 2.754], [2.277, 1.934, 9.31], [3.256, 5.715, 5.911], [0.754, 1.38, 5.875], [4.224, 6.024, 2.888], [10.584, 1.174, 2.15], [9.826, 7.604, 5.043], [8.325, 6.687, 9.394], [3.223, 8.088, 10.275], [1.92, 10.132, 11.196], [2.918, 7.025, 7.883], [4.083, 10.751, 9.167], [3.695, 3.765, 0.704], [10.81, 2.384, 8.246], [7.536, 9.801, 8.91], [7.66, 10.64, 4.109], [8.607, 0.226, 6.892], [5.619, 5.264, 6.894], [5.686, 7.703, 8.828], [3.043, 0.758, 6.9], [4.553, 3.245, 5.741], [0.844, 8.794, 6.446], [2.165, 4.774, 9.219], [6.702, 4.656, 1.448], [4.012, 9.747, 4.219], [9.695, 8.128, 7.876], [8.64, 1.41, 10.09], [2.397, 7.558, 3.922], [3.661, 0.927, 4.353], [8.016, 0.203, 1.224], [1.797, 6.111, 0.621], [9.474, 1.664, 4.639], [3.441, 8.383, 1.566], [6.954, 1.848, 3.691], [10.797, 10.689, 4.753], [5.058, 7.088, 4.89], [6.573, 4.923, 4.447], [7.266, 2.562, 6.155], [10.618, 0.037, 11.239], [0.154, 6.29, 8.003], [10.342, 4.983, 9.697], [1.873, 1.479, 0.795], [0.38, 5.679, 3.031], [1.262, 2.224, 3.635], [5.222, 2.322, 8.363], [4.077, 9.278, 6.754], [9.001, 6.917, 2.249], [8.767, 4.587, 3.596], [10.236, 6.65, 0.19], [2.778, 4.207, 4.036], [9.526, 9.544, 2.471], [0.723, 7.85, 9.961], [5.072, 6.437, 0.165], [9.662, 8.765, 10.422]], "Ta": [[6.263, 3.509, 7.342], [7.828, 0.814, 5.323], [10.928, 7.531, 6.522], [7.524, 8.037, 8.355], [10.301, 6.929, 9.645], [9.46, 8.361, 0.949], [11.13, 1.022, 4.024], [4.687, 4.831, 4.75], [1.899, 5.409, 7.551], [9.342, 1.45, 0.681], [4.271, 8.174, 3.28], [7.157, 10.24, 2.285], [0.891, 11.254, 0.881], [1.069, 1.526, 7.757], [7.233, 3.553, 3.037], [4.865, 5.047, 1.368], [1.802, 7.898, 0.259], [4.201, 10.981, 5.754], [1.77, 5.844, 4.196], [4.062, 1.206, 9.406]], "Zr": [[4.708, 7.281, 6.907], [2.533, 2.402, 5.189], [9.45, 3.254, 9.4]]}}, "structure_relaxed_by_dft": {"cubic_cell_side_angstrom": 11.256, "positions_angstrom": {"Bi": [[9.325, 10.816, 8.89], [5.129, 8.55, 10.791], [9.853, 5.004, 1.83], [0.034, 8.978, 3.536]], "La": [[4.033, 1.487, 1.995], [2.211, 9.318, 8.447], [1.468, 3.749, 11.061], [7.588, 6.971, 4.243]], "O": [[1.844, 3.468, 6.844], [0.229, 8.766, 1.163], [5.052, 3.625, 3.002], [8.408, 2.844, 1.641], [5.372, 10.785, 1.943], [4.687, 1.363, 11.01], [5.909, 0.172, 5.978], [7.496, 8.873, 0.781], [0.55, 11.086, 8.258], [0.66, 5.902, 5.664], [6.092, 8.328, 2.847], [7.6, 3.842, 8.46], [10.409, 2.841, 11.129], [6.99, 7.708, 6.525], [1.138, 10.77, 2.792], [2.289, 1.86, 9.261], [3.191, 5.674, 5.837], [0.783, 1.323, 5.82], [4.094, 5.994, 2.88], [10.512, 1.051, 2.105], [9.743, 7.578, 4.971], [8.294, 6.57, 9.284], [3.211, 8.006, 10.18], [1.924, 10.094, 11.019], [2.87, 6.976, 7.818], [4.19, 10.568, 9.173], [3.695, 3.755, 0.664], [10.747, 2.408, 8.18], [7.42, 9.751, 8.854], [7.548, 10.496, 4.088], [8.602, 0.154, 6.804], [5.525, 5.234, 6.889], [5.669, 7.623, 8.799], [3.042, 0.685, 6.962], [4.528, 3.214, 5.723], [0.869, 8.723, 6.355], [2.157, 4.731, 9.143], [6.682, 4.648, 1.468], [4.025, 9.665, 4.222], [9.622, 8.125, 7.805], [8.556, 1.445, 10.012], [2.335, 7.563, 3.922], [3.648, 0.91, 4.367], [7.872, 0.238, 1.201], [1.785, 6.084, 0.626], [9.4, 1.662, 4.545], [3.334, 8.384, 1.56], [6.834, 1.796, 3.634], [10.677, 10.571, 4.755], [5.028, 7.008, 4.852], [6.551, 4.839, 4.513], [7.264, 2.532, 6.089], [10.497, 11.253, 11.106], [0.097, 6.2, 7.921], [10.359, 4.929, 9.736], [1.84, 1.424, 0.807], [0.348, 5.646, 2.977], [1.265, 2.199, 3.568], [5.244, 2.247, 8.311], [4.072, 9.19, 6.744], [8.859, 6.895, 2.186], [8.719, 4.601, 3.604], [10.234, 6.674, 0.221], [2.761, 4.149, 3.989], [9.389, 9.516, 2.438], [0.711, 7.843, 9.821], [5.084, 6.492, 0.224], [9.526, 8.709, 10.292]], "Ta": [[6.211, 3.465, 7.261], [7.788, 0.772, 5.279], [10.84, 7.483, 6.453], [7.508, 7.99, 8.289], [10.236, 6.863, 9.572], [9.355, 8.34, 0.929], [11.067, 0.975, 3.992], [4.648, 4.815, 4.718], [1.864, 5.364, 7.476], [9.254, 1.424, 0.663], [4.213, 8.111, 3.239], [7.058, 10.148, 2.254], [0.848, 11.1, 0.889], [1.072, 1.499, 7.716], [7.181, 3.525, 3.047], [4.833, 5.056, 1.342], [1.8, 7.869, 0.225], [4.203, 10.885, 5.756], [1.762, 5.807, 4.118], [4.084, 1.131, 9.339]], "Zr": [[4.689, 7.209, 6.895], [2.515, 2.396, 5.142], [9.371, 3.262, 9.325]]}}, "run_times": ["melt and quench on the learned potential PET-MAD-S 1.6 (with VASP's single points, to correct its pressure), 6 runs (99 to 103 atoms): 7,829 to 9,067 s each on 4 vCPUs (AMD EPYC).", "r²SCAN+rVV10 relaxation in VASP, 6 runs (99 to 103 atoms): 656 to 3,435 s each on 16 vCPUs (AMD EPYC, Intel Xeon).", "r²SCAN response to a field in VASP, 4 runs (99 to 102 atoms): 1,529 to 3,345 s each on 16 vCPUs (Intel Xeon).", "r²SCAN response to a field in VASP (again, by damped steps, as the Born charges had missed their sum rule), 4 runs (99 to 102 atoms): 2,303 to 5,988 s each on 16 vCPUs (AMD EPYC, Intel Xeon).", "r²SCAN+rVV10 force constants in VASP, 4 runs (99 to 102 atoms): 649 to 1,115 s each on 16 vCPUs (AMD EPYC, Intel Xeon).", "r²SCAN+rVV10 elastic constants in VASP, 6 runs (99 to 103 atoms): 1,047 to 2,082 s each on 16 vCPUs (AMD EPYC, Intel Xeon).", "HSE06 levels in VASP, 4 runs (99 to 102 atoms): 445 to 640 s each on 16 vCPUs (AMD EPYC, Intel Xeon).", "r²SCAN optical spectrum in VASP, 4 runs (99 to 102 atoms): 738 to 2,422 s each on 16 vCPUs (AMD EPYC, Intel Xeon)."]}